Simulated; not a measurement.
{"formula": "NaCrW2O8", "space_group": "P2/c", "property": "Bader charges", "method": {"name": "r²SCAN+U (U = 1 eV on Cr and 3 eV on W), with Bader's analysis of the density", "program": "our DFT code", "known_error": "In our tests on over 100 crystals, our DFT code's and VASP's mean charges of an element differed by 0.01 e in the median, and by about 0.3 e at most, in perchlorates, where our DFT code's match a calculation with all the electrons."}, "notes": ["Sites are numbered by element in the order of the structure's list, and are given only where an element's atoms differ by 0.05 e or more.", "A Bader charge is not an oxidation state: in a salt it's usually smaller, and in an alloy it also counts how the atoms share the space.", "Our own script averages the atoms' charges, and gives any maximum of the density on a bond between two like atoms of a non-metal or metalloid to those atoms.", "The values leave out spin–orbit coupling.", "The remaining notes are on the crystal's structure and ground state.", "In our tests on oxides, the gap in r²SCAN with a U missed measured ones by 0.5 eV on average, and was about as often too wide as too narrow.", "r²SCAN+U can choose the wrong magnetic order, or give one to a crystal that really has none."], "structure": {"cell": {"a": 9.808, "b": 5.733, "c": 4.949, "beta": 90.12}, "sites": [["Na", "2e", 0, 0.1916, 0.25], ["Cr", "2f", 0.5, 0.1481, 0.25], ["W", "4g", 0.2646, 0.3179, 0.7361], ["O", "4g", 0.1465, 0.1202, 0.6168], ["O", "4g", 0.1714, 0.4117, 0.0474], ["O", "4g", 0.3771, 0.3742, 0.4216], ["O", "4g", 0.3917, 0.1209, 0.9103]], "relaxed_in": "r²SCAN+U (U = 1 eV on Cr and 3 eV on W)", "starting_structure": "a calculated one from the Materials Project"}, "values": {"mean_charges_e": {"Na": 0.9, "Cr": 1.93, "W": 3.17, "O": -1.15}, "charges_of_unlike_sites_e": {"O1": -1.0, "O2": -1.17, "O3": -1.22, "O4": -1.2}, "mean_basin_volumes_Å3": {"Na": 8.1, "Cr": 7.7, "W": 8.9, "O": 13.2}}, "ground_state": {"method": "r²SCAN+U", "program": "our DFT code", "energy_above_hull_meV_per_atom": 0, "magnetic_order": "antiferromagnetic"}, "run_times": {"this_property": ["Our DFT code, r²SCAN+U single point with Bader charges (48 atoms, 64 k-points, spin-polarised): 71 s on 16 vCPUs (AMD EPYC)."]}}